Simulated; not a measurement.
{"formula": "SrLaFeTiO6", "space_group": "F-43m", "property": "magnetocrystalline anisotropy and orbital moments", "method": {"name": "r²SCAN with spin–orbit coupling, in the projected form, by second variation", "program": "dft", "known_error": "On insulators with first-row d³ or high-spin d⁵ ions in our tests, it missed the measured anisotropy by up to 0.35 meV per magnetic atom. On eight of those in the DFT code, second variation missed by up to 0.13 meV, which was half of that crystal's measured value, and gave the wrong sign for one with a tiny anisotropy. r²SCAN has no unique form for spins that can tilt. On 60 random magnets with small cells, in the DFT code but with older PAW data and coarser k-meshes, the spin–orbit part in its multicollinear form, which we trust less, differed from the projected form's by a median of 21%, and had the other sign for 6. In the projected form, second variation came within 10% of self-consistent runs for 56 of the 58 of those that had both."}, "notes": ["In the calculated order, spins are opposed in half of the Fe–Fe pairs at 5.55 Å and in all at 7.84 Å. The real crystal's pattern can be another.", "The anisotropy is for 0 K, and includes the dipolar energy. We haven't tested the orbital moments against measurements.", "The remaining notes are on the crystal's structure and ground state.", "In our tests on oxides, the gap in r²SCAN with a U missed measured ones by 0.5 eV on average, and was about as often too wide as too narrow.", "r²SCAN+U can choose the wrong magnetic order, or give one to a crystal that really has none."], "values": {"anisotropy_constant_MJ_per_m3": -0.067, "anisotropy_energy_meV_per_magnetic_atom": -0.051, "easy_plane_at_right_angles_to": "[1 −1 1]", "direction_is_clear_of_the_known_error": false, "orbital_moments_μB": {"spins along [1 −1 1]": {"Fe": 0.015}, "spins along [110]": {"Fe": 0.015}}}, "structure": {"cell": {"a": 7.842}, "sites": [["Sr", "4a", 0, 0, 0], ["La", "4b", 0.5, 0.5, 0.5], ["Fe", "4c", 0.25, 0.25, 0.25], ["Ti", "4d", 0.75, 0.75, 0.75], ["O", "24g", 0.5029, 0.25, 0.25]], "relaxed_in": "r²SCAN+U (U = 2.5 eV on Fe and 1.4 eV on Ti)", "starting_structure": "a calculated one from the Materials Project"}, "ground_state": {"method": "r²SCAN+U", "program": "dft", "energy_above_hull_meV_per_atom": 43, "magnetic_order": "antiferromagnetic"}, "notes_on_the_results": {"notes": ["Spin–orbit coupling is added to the collinear state by second variation. In r²SCAN the spin moments within atomic spheres are Fe ±3.88, O ±0.10 μB. This calculation leaves out the U, so its moments and gap differ from the ground state's. Without spin–orbit coupling, and on a rough k-mesh, the gap is about 1.7 eV.", "The spins come out lying in the plane at right angles to [1 −1 1]. Along [1 −1 1] they cost 0.051 meV per magnetic atom more, so K = −0.067 MJ/m³. In our tests on insulators semilocal functionals have missed by as much as this K, so which direction is easiest is in some doubt. The order has less symmetry than the crystal, and this is for the domain whose spins are reversed by the shortest step along [101] and kept by that along [011].", "In meV per magnetic atom, the energy along [110] less that along [1 −1 1] is made of +0.004 from spin–orbit coupling in second variation and −0.054 from the dipolar fields between the atoms (without a sample's shape). Half the change in each element's spin–orbit energy is Sr +0.000, La +0.000, Fe +0.004, Ti +0.000, O +0.000. That splits what two elements cause together equally between them, and would add up to the first part if second order were exact.", "Orbital moments are means over a site's atoms, projected on orthogonalised (Löwdin) atomic orbitals, in second variation, and positive where parallel to the atom's spin.", "The dipolar part is summed over the spin density of the run without spin–orbit coupling. It leaves out each atom's field on itself, taking an atom to be all the points that lie nearest to it.", "In its projected form, r²SCAN sees the spin density only along the direction that is being tested, so a tilt of the spins away from that direction has no exchange field.", "The finest k-mesh has 256 points, with a smearing of 0.05 eV. The directions are compared by their free energies at that smearing. The PAW data and the cutoff, of 594 eV, are the defaults of the DFT code."]}, "run_times": {"this_property": ["r²SCAN single point (20 atoms, 32 k-points, spin-polarised): 21 s on 4 vCPUs (Intel Xeon).", "NumPy and SciPy, dipolar sum over the spin density: 17 s on 4 vCPUs (Intel Xeon).", "r²SCAN single point with force-theorem magnetic anisotropy, continued from the converged state, 2 runs (20 atoms, 32 k-points, spin-polarised): 77 s and 3.3 min (256-point k-mesh for the non-self-consistent bands) on 4 vCPUs (Intel Xeon).", "Together these used 21 vCPU-minutes."]}}